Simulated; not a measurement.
{"formula": "Pd4BiAs", "space_group": "C2/c", "property": "plasma frequency and Fermi velocity", "method": {"name": "r²SCAN", "program": "The DFT code and BoltzTraP2 26.3.1", "known_error": "In our tests on 28 metals, its plasma frequencies missed the measured ones by 13% in the median and were mostly too high, most of all in the magnets Fe and FeSn, at 1.7 and 2.6 times the measured."}, "notes": ["BoltzTraP2 interpolated the bands from 2248 irreducible k-points. The sums over the Fermi surface are at 300 K, without spin–orbit coupling. The plasma frequency is Drude's, unscreened. All electrons are taken to have one mean free path λ, which isn't calculated. Correlations that make electrons heavier are left out."], "structure": {"cell": {"a": 16.472, "b": 5.751, "c": 4.613, "beta": 104.87}, "sites": [["Pd", "8f", 0.0993, 0.1446, 0.8422], ["Pd", "8f", 0.1733, 0.3624, 0.4101], ["Bi", "4e", 0, 0.2662, 0.25], ["As", "4c", 0.25, 0.25, 0]], "relaxed_in": "r²SCAN", "starting_structure": "a calculated one from the Alexandria database"}, "values": {"plasma_frequency_eV": 4.4, "rms_fermi_velocity_1e5_m_per_s": 5.21, "resistivity_times_mean_free_path_1e-16_ohm_m2": 14.5, "lowest_plasma_frequency_eV": 3.19, "highest_plasma_frequency_eV": 5.13, "resistivity_times_mean_free_path_along_best_axis_1e-16_ohm_m2": 10.4, "resistivity_times_mean_free_path_along_worst_axis_1e-16_ohm_m2": 24.6}, "ground_state": {"method": "r²SCAN", "program": "dft", "energy_above_hull_meV_per_atom": 66, "magnetic_order": "none"}, "notes_on_the_results": {"notes": ["The plasma frequency is 5.13 eV at 19° from c, 4.65 at 19° from the normal to the bc plane and 3.19 along b, with a root mean square of 4.40. On their own k-mesh, these sums have 0.48 states per eV and atom at the Fermi level.", "The resistivity times λ is 10.4 × 10⁻¹⁶ Ω m² at 14° from c, 14.1 at 14° from the normal to the bc plane and 24.6 along b, with a harmonic mean of 14.5."]}, "run_times": {"this_property": ["r²SCAN single point with band energies, 9 runs (12 atoms, 224 k-points): from 8 s (bands at 95 k-points) to 78 s (bands at 320 k-points) on 16 vCPUs, summing to 5.8 min.", "BoltzTraP2, band interpolation and Boltzmann transport, 4 runs (12 atoms, 7 bands): from 5 s (95 irreducible k-points) to 25 s (2,248 irreducible k-points) on 4 vCPUs (AMD EPYC), summing to 45 s.", "Together these used 95 vCPU-minutes."]}}